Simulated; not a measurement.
{"material": "A free film of tetragonal (P4₂/nmc) HfO2 with (112) faces, 8 layers of cations thick, at its crystal's own lattice, bare", "series": ["A free film of HfO2, about 1.5 nm thick, at its crystal's own lattice, bare. What changes is the phase and its face.", "A free film of HfO2 with faces that come from the fluorite cube's {110}, 8 layers of cations thick, at its crystal's own lattice, bare. What changes is the phase and its face.", "A free film of a compound in the phase tetragonal (P4₂/nmc) with (112) faces, 8 layers of cations thick, at its crystal's own lattice, bare. What changes is the compound.", "A free film of tetragonal (P4₂/nmc) HfO2 with (112) faces, at its crystal's own lattice, bare. What changes is the thickness.", "A free film of tetragonal (P4₂/nmc) HfO2 with (112) faces, 8 layers of cations thick, bare. What changes is the strain.", "A free film of tetragonal (P4₂/nmc) HfO2 with (112) faces, 8 layers of cations thick, at its crystal's own lattice, with both faces ended alike. What changes is the ending.", "A free film of tetragonal (P4₂/nmc) HfO2 with (112) faces, 8 layers of cations thick, at its crystal's own lattice, bare. What changes is the cell, in which a larger one allows more reconstructions."], "method": "Plane-wave PAW DFT in VASP 6.6.1, with static nuclei and a 600 eV cutoff, on a neutral periodic film of Hf16O32 with 14 Å of vacuum and a dipole correction. It was cut from the crystal's r²SCAN+rVV10 structure (indexed on a cell of 3.565, 3.565 and 5.157 Å at 90.0°, 90.0° and 90.0°), with a face of 5.042 × 7.212 Å at 90.0°. Energies are on a 2×1 k-mesh that is shifted off Γ. Levels are on a 2×2 one with Γ, which can miss a band's edge, and so are HSE06's energies, as differences from r²SCAN+rVV10's. One-shot HSE06 is HSE06's energy and levels on r²SCAN+rVV10's orbitals, without self-consistency. There is no vibrational energy, substrate or electrode. The learned potential PET-MAD, with an electrostatic term of ours, relaxed 226 arrangements of a face on 1 cut between the layers of cations, with the inside held, and then 45 whole films. It also relaxed 28 starts made from the forms that like films take at another thickness or strain, in a smaller cell or in a like compound. With steps from PET-MAD, r²SCAN+rVV10 relaxed 6 structures, and this is the lowest that keeps the phase. The others ended -0.49, -1.37, -1.37, -1.37 and -1.37 eV from it. One that only DFT keeps may have little or no barrier against leaving its phase. No larger cell was searched, and no other phase unless this film or a like one fell into it. Every atom was free, with no symmetry. The other functionals' values are single points on that structure and on its crystal's. By our own marks, a film keeps its phase if at most a twentieth of its middle layers' bonds break, as few are new, and as vectors they lie within 0.3 Å of the crystal's on average, and keep 40% of the differences between their lengths. A bond that moves by over 1.2 Å counts as broken.", "known_errors": ["r²SCAN+rVV10's bare surface energies, as means over Wulff shapes, against 17 measured on oxides, nearly all by calorimetry on powders: 28% off on average (our mark is 25%), and 7 are too large in size; the changes between them are 79% off (mark 50%), and 37 of 49 go the right way. This missed our marks. The measurements disagree too: monoclinic ZrO2 has 3.45 J/m² by its heat of solution (Radha et al., 2009), and 1.93 by that of adsorbing water (Drazin and Castro, 2015).", "r²SCAN+rVV10's shifts of the outer atoms, against 18 from diffraction on TiO2, Al2O3, MgO and ZnO: 64% off on average (our mark is 40%), and 12 are too large in size; 16 of 18 have the right sign. This missed our marks.", "The crystals' ionisation energies in HSE06, one-shot or self-consistent, against 9 from photoemission on oxides and GaN: 7% off on average (our mark is 10%), and 3 are too large in size; the changes between them are 71% off (mark 50%), and 24 of 27 go the right way. This missed our marks.", "A search with twice the effort, from another seed, found a lower form, by over 0.02 J/m², in 0 of 40 bare films that keep their phase. The largest gain was 0.00 J/m², or 0% of their mean surface energy.", "The records give the forms so found, but a film with no such start may have missed as much.", "In PBEsol, Quantum ESPRESSO's energies for each area differ from VASP's by 1.1% on average, in 82 of our bare films.", "On average over the 348 of our bare HfO2 films that had both, one-shot HSE06 differs from self-consistent HSE06 by 0.3% in the energy for each area, +0.05 eV (+0.6%) in the ionisation energy and +0.13 eV (+2.5%) in the gap.", "Another code, our DFT code, with its own PAW files, puts the polar, antipolar and tetragonal crystals' r²SCAN+rVV10 energies over the monoclinic's within 2.1 meV per cation of VASP's, and within 3.5%."], "doubts": ["Some of these results are doubtful; see the notes after them."], "thickness_at_the_crystal's_density_nm": 1.44, "r²SCAN+rVV10_phase": "Of the 96 bonds that its middle has as cut, it has broken 3, and it has made 0 new. As vectors they lie 0.20 Å from the crystal's, and have 92% of the differences between their lengths. The coordination there is 6.8. So it keeps its phase. It is only metastable, as another film that was found lies 1.37 eV a cell (86 meV per cation) lower in r²SCAN+rVV10, at the same lattice. Of the 96 bonds that that one's middle has as cut, it has broken 12, and it has made 0 new. As vectors they lie 0.57 Å from the crystal's, and have 112% of the differences between their lengths. The coordination there is 6.8. So it has left its phase, as it was cut. Of the compound's crystals that we calculated, each turned and strained to fit, the nearest to its middle is polar orthorhombic (Pca2₁), with the atoms a root-mean-square 0.08 Å off, and the next is rhombohedral (R3), at 0.30 Å.", "energies": {"about": "The film's energy over that of its crystal, for the area of its two faces, so it's their mean.", "surface_energy_J_per_m2": {"r²SCAN+rVV10": 2.087, "r²SCAN": 1.834, "PBEsol": 1.704, "LDA": 1.913, "one-shot HSE06": 1.693, "HSE06": 1.687, "spread_as_percent_of_the_main_value": 19}, "the_compound's_usual_phase": "monoclinic (P2₁/c)", "the_film's_energy_over_that_phase's_crystal_meV_per_cation": {"r²SCAN+rVV10": 720.0, "r²SCAN": 667.9, "PBEsol": 618.1, "LDA": 657.2, "one-shot HSE06": 635.8, "HSE06": 633.4}, "its_own_crystal's_part_of_that_meV_per_cation": {"r²SCAN+rVV10": 127.8, "r²SCAN": 147.5, "PBEsol": 134.8, "LDA": 114.6, "one-shot HSE06": 155.5, "HSE06": 154.7}}, "r²SCAN+rVV10_stress": {"about": "The film's stress beyond its crystal's, as the mean of its two faces. It's positive where a face would shrink, and x is along the cell's first axis.", "surface_stress_N_per_m": {"xx": -3.47, "yy": 4.21, "xy": -0.2}}, "levels_eV": {"the_top's_vacuum_over_the_bottom's": {"r²SCAN+rVV10": 0.03, "r²SCAN": 0.03, "PBEsol": 0.02, "LDA": 0.02, "HSE06": 0.03}, "about_the_edges": "Against the vacuum beside each face. The film's own edges are its last filled and first empty levels, wherever in the film they lie. The crystal's edges are those of the bulk, placed by the mean potential at the middle layers' cations, so they leave out surface states and confinement.", "the_film's_own_edges": {"r²SCAN+rVV10": {"top": {"ionisation_energy": 5.6, "electron_affinity": 1.57}, "bottom": {"ionisation_energy": 5.58, "electron_affinity": 1.55}, "gap": 4.03}, "one-shot HSE06": {"top": {"ionisation_energy": 6.36, "electron_affinity": 1.27}, "bottom": {"ionisation_energy": 6.33, "electron_affinity": 1.25}, "gap": 5.09}, "HSE06": {"top": {"ionisation_energy": 6.28, "electron_affinity": 1.34}, "bottom": {"ionisation_energy": 6.25, "electron_affinity": 1.32}, "gap": 4.94}}, "the_crystal's_edges": {"r²SCAN+rVV10": {"top": {"ionisation_energy": 6.27, "electron_affinity": 1.1}, "bottom": {"ionisation_energy": 6.25, "electron_affinity": 1.08}, "gap": 5.17}, "one-shot HSE06": {"top": {"ionisation_energy": 6.99, "electron_affinity": 0.64}, "bottom": {"ionisation_energy": 6.96, "electron_affinity": 0.61}, "gap": 6.35}, "HSE06": {"top": {"ionisation_energy": 6.92, "electron_affinity": 0.67}, "bottom": {"ionisation_energy": 6.89, "electron_affinity": 0.65}, "gap": 6.25}}}, "r²SCAN+rVV10_structure": {"about": "Coordinations are Hoppe's effective ones, with their weighted bond lengths. An anion's charge is Bader's, with its hydrogens'. A face's anions are those down to 1.2 Å under its outer layer of cations.", "space_group_within_0.05_A": "P1", "its_cut_leaves_two_like_faces": true, "the_crystal": {"coordination": 6.8, "bond_A": 2.143, "bader_charge_e": 2.67, "anions": ["8 O on 4 cations at 2.21 Å, -1.34 e"]}, "layers_of_cations_from_the_top": {"coordination": [5.1, 6.6, 6.6, 7.0, 7.0, 6.6, 6.6, 5.2], "bond_A": [2.073, 2.132, 2.124, 2.148, 2.151, 2.122, 2.131, 2.075], "bader_charge_e": [2.59, 2.66, 2.67, 2.68, 2.68, 2.67, 2.66, 2.59]}, "spacings_between_them_A": [1.37, 2.07, 1.675, 1.882, 1.673, 2.076, 1.365], "their_changes_from_the_crystal's_percent": [-24.0, 14.9, -7.1, 4.4, -7.2, 15.1, -24.3], "each_face's_anions_and_any_foreign_ones_inside": {"top": ["1 O on 2 cations at 2.07 Å, -1.31 e", "3 O on 3 cations at 2.15 Å, -1.31 e"], "bottom": ["4 O on 3 cations at 2.16 Å, -1.31 e"]}, "cell_A": [[5.042, 0.0, 0.0], [0.0, 7.212, 0.0], [0.0, 0.0, 27.0]], "fractional_positions": {"O": "0.2750 0.6152 0.7405; 0.7900 0.1001 0.7382; 0.7954 0.5651 0.7314; 0.2697 0.0685 0.7272; 0.7498 0.8456 0.6719; 0.2792 0.3549 0.6694; 0.7776 0.3133 0.6621; 0.2465 0.8030 0.6601; 0.2764 0.0987 0.6066; 0.6924 0.6041 0.6062; 0.7668 0.0527 0.5939; 0.1920 0.5547 0.5872; 0.2359 0.8489 0.5394; 0.7477 0.3414 0.5389; 0.7398 0.7934 0.5270; 0.2503 0.2898 0.5268; 0.7590 0.0848 0.4731; 0.2511 0.5939 0.4729; 0.2626 0.0317 0.4610; 0.7551 0.5406 0.4597; 0.3110 0.3265 0.4135; 0.7301 0.8281 0.4054; 0.8123 0.2697 0.3939; 0.2206 0.7864 0.3930; 0.2557 0.0814 0.3395; 0.7211 0.5626 0.3381; 0.2195 0.5262 0.3312; 0.7512 0.0346 0.3271; 0.2296 0.8130 0.2727; 0.7062 0.3143 0.2680; 0.7092 0.7759 0.2620; 0.2274 0.2710 0.2595", "Hf": "0.0355 0.8334 0.7243; 0.0117 0.3238 0.7242; 0.5189 0.5855 0.6777; 0.5208 0.0850 0.6693; 0.9805 0.8066 0.5976; 0.0124 0.3083 0.5960; 0.4929 0.5648 0.5355; 0.4996 0.0637 0.5340; 0.9959 0.8171 0.4657; 0.0041 0.3148 0.4644; 0.4819 0.5755 0.4038; 0.5155 0.0733 0.4023; 0.9740 0.7934 0.3299; 0.9787 0.2953 0.3225; 0.4849 0.5527 0.2758; 0.4629 0.0487 0.2755"}}, "notes_on_the_results": {"doubts": ["Any faces with which it leaves its phase are passed over, so its faces needn't be those that it has at other thicknesses.", "No barrier towards the lower film was calculated, so this one may only rest on a shoulder on the way there."]}, "run_times": ["a crystal's r²SCAN+rVV10 relaxation in VASP, with steps from PET-MAD, 6 runs (12 atoms): 264 to 519 s each on 8 vCPUs (AMD EPYC).", "a search of the faces with the learned potential PET-MAD, 2 runs (48 atoms): 199 to 522 s each on 16 vCPUs (AMD EPYC, Intel Xeon).", "a film's r²SCAN+rVV10 relaxation in VASP, with steps from PET-MAD, 11 runs (48 atoms): 359 to 2,192 s each on 16 vCPUs (AMD EPYC, Intel Xeon).", "relaxations with the learned potential PET-MAD, 3 runs (48 atoms): 55 to 169 s each on 8 vCPUs (AMD EPYC, Intel Xeon).", "a film's single points in VASP, in r²SCAN+rVV10, r²SCAN, PBEsol and the LDA, with Bader's charges by critic2 (48 atoms): 530 s on 16 vCPUs (AMD EPYC).", "a film's one-shot HSE06 single point in VASP, after one in r²SCAN+rVV10 (48 atoms): 748 s on 16 vCPUs (AMD EPYC).", "a film's HSE06 single point in VASP, after one in r²SCAN+rVV10 (48 atoms): 4,043 s on 32 vCPUs (AMD EPYC).", "a crystal's single points in VASP, in r²SCAN+rVV10, r²SCAN, PBEsol and the LDA, with Bader's charges by critic2, 2 runs (12 atoms): 172 to 288 s each on 8 vCPUs (AMD EPYC, Intel Xeon).", "a crystal's one-shot HSE06 single point in VASP, after one in r²SCAN+rVV10, 3 runs (12 atoms): 135 to 157 s each on 8 vCPUs (AMD EPYC).", "a crystal's HSE06 single point in VASP, after one in r²SCAN+rVV10, 3 runs (12 atoms): 583 to 984 s each on 32 vCPUs (AMD EPYC).", "a crystal's r²SCAN+rVV10 relaxation in VASP, with steps from PET-MAD, 3 runs (12 to 24 atoms): 415 to 482 s each on 16 vCPUs (AMD EPYC).", "a crystal's single points in VASP, in r²SCAN+rVV10, r²SCAN, PBEsol and the LDA, with Bader's charges by critic2 (12 atoms): 176 s on 16 vCPUs (AMD EPYC)."]}